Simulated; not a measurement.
{"formula": "KHC3O2", "space_group": "P2_1/c", "property": "phonon spectrum", "method": {"name": "harmonic phonons by finite displacements in r²SCAN", "program": "The DFT code for the forces and phonopy 4.13 for the interpolation, with our own scripts for the force constants and sums", "known_error": "In our tests of r²SCAN on insulators without moments, the highest optical frequency at Γ, without any longitudinal shift, was typically 1.3% from the measured one (91 crystals) and the entropy at 298 K 1.2% (62), with nine in ten within about 6 and 4%, but one soft polar mode was 30% too low."}, "notes": ["The force constants are from frozen waves at 8 distinct wavevectors, on a superlattice that is at least 7 Å across.", "The LO–TO splitting is from Born charges and ε∞ found by perturbation theory with r²SCAN.", "On a superlattice under 10 Å across the displacements may be off by 5% or more, since it has few of the long waves on which they rest.", "The sums over the modes are given whether or not the crystal survives to each temperature, and leave out anharmonicity and thermal expansion.", "An instability between the calculated wavevectors could be missed, as could a weak one to a uniform strain.", "The Debye temperature is that of a Debye spectrum with the same mean frequency, and can lie far from the usual one, which rests on the sound waves.", "The dispersion's lines are in the reciprocal axes of the conventional cell, and run from Γ up to the wave that doubles the primitive cell. A point with * is interpolated, which is least sure for the lowest branches, and can make a real mode imaginary. At ζ = 0 the longitudinal modes have their shift for that direction. On a superlattice under 10 Å across, a low mode with * can be off by half or more, as one was in our test of HfVGe.", "Wavevectors q are in the reciprocal axes of the conventional cell.", "The remaining notes are on the crystal's structure and ground state.", "The gap in r²SCAN is typically 20 to 30% too narrow, by our tests."], "structure": {"cell": {"a": 3.93, "b": 11.183, "c": 8.36, "beta": 103.4}, "sites": [["K", "4e", 0.2435, 0.1642, 0.46], ["H", "4e", 0.3204, 0.6546, 0.6852], ["C", "4e", 0.3001, 0.6055, 0.4348], ["C", "4e", 0.4025, 0.5894, 0.6053], ["C", "4e", 0.4057, 0.5103, 0.3226], ["O", "4e", 0.1316, 0.6951, 0.367], ["O", "4e", 0.3172, 0.5278, 0.17]], "relaxed_in": "r²SCAN", "starting_structure": "a measured one from the Crystallography Open Database"}, "values": {"has_imaginary_modes": false, "highest_frequency_cm-1": 3121, "optical_frequencies_at_gamma_cm-1": [55, 62, 67, 88, 91, 99, 101, 105, 111, 115, 122, 127, 133, 137, 142, 144, 150, 152, 155, 157, 158, 171, 175, 200, 203, 206, 208, 381, 386, 390, 396, 405, 411, 434, 440, 462, 463, 519, 522, 531, 531, 655, 657, 716, 717, 763, 763, 778, 781, 820, 820, 840, 840, 849, 849, 863, 863, 1229, 1231, 1286, 1287, 1313, 1315, 1377, 1378, 1390, 1393, 1400, 1401, 1559, 1576, 1579, 1599, 1606, 1612, 1621, 1633, 3118, 3118, 3120, 3121], "frequencies_at_zone_boundary_cm-1": {"q = (0, 1/2, 0)": [32, 32, 42, 42, 65, 65, 77, 77, 100, 100, 109, 109, 121, 121, 127, 127, 139, 139, 152, 152, 155, 155, 157, 157, 187, 187, 205, 205, 208, 208, 384, 384, 392, 392, 409, 409, 439, 439, 463, 463, 520, 520, 531, 531, 656, 656, 716, 716, 763, 763, 780, 780, 820, 820, 841, 841, 849, 849, 863, 863, 1230, 1230, 1288, 1288, 1316, 1316, 1378, 1378, 1392, 1392, 1402, 1402, 1577, 1577, 1595, 1595, 1613, 1613, 1626, 1626, 3118, 3118, 3120, 3120], "q = (0, 0, 1/2)": [42, 42, 62, 62, 63, 63, 70, 70, 100, 100, 111, 111, 117, 117, 130, 130, 142, 142, 153, 153, 157, 157, 163, 163, 172, 172, 202, 202, 207, 207, 387, 387, 388, 388, 406, 406, 437, 437, 463, 463, 521, 521, 531, 531, 656, 656, 716, 716, 763, 763, 779, 779, 820, 820, 840, 840, 849, 849, 863, 863, 1229, 1229, 1288, 1288, 1317, 1317, 1378, 1378, 1390, 1390, 1404, 1404, 1582, 1582, 1591, 1591, 1618, 1618, 1634, 1634, 3118, 3118, 3120, 3120], "q = (0, 1/2, 1/2)": [53, 53, 53, 53, 57, 57, 70, 70, 103, 103, 113, 113, 114, 114, 134, 134, 146, 146, 154, 154, 154, 154, 165, 165, 166, 166, 202, 202, 207, 207, 386, 386, 390, 390, 406, 406, 436, 436, 463, 463, 521, 521, 531, 531, 656, 656, 716, 716, 763, 763, 780, 780, 820, 820, 840, 840, 849, 849, 863, 863, 1230, 1230, 1287, 1287, 1317, 1317, 1378, 1378, 1390, 1390, 1403, 1403, 1585, 1585, 1600, 1600, 1608, 1608, 1627, 1627, 3118, 3118, 3121, 3121], "q = (1/2, 0, 1/2)": [56, 56, 64, 64, 85, 85, 95, 95, 109, 109, 118, 118, 122, 122, 130, 130, 139, 139, 155, 155, 162, 162, 163, 163, 166, 166, 210, 210, 217, 217, 383, 383, 387, 387, 407, 407, 436, 436, 467, 467, 519, 519, 539, 539, 656, 656, 716, 716, 764, 764, 778, 778, 820, 820, 843, 843, 859, 859, 869, 869, 1230, 1230, 1284, 1284, 1309, 1309, 1380, 1380, 1390, 1390, 1399, 1399, 1535, 1535, 1577, 1577, 1590, 1590, 1618, 1618, 3118, 3118, 3121, 3121], "q = (1/2, 1/2, 0)": [58, 58, 77, 77, 84, 84, 90, 90, 102, 102, 115, 115, 119, 119, 124, 124, 148, 148, 155, 155, 158, 158, 162, 162, 176, 176, 206, 206, 220, 220, 384, 384, 389, 389, 405, 405, 436, 436, 467, 467, 519, 519, 539, 539, 655, 655, 716, 716, 764, 764, 778, 778, 820, 820, 843, 843, 860, 860, 869, 869, 1230, 1230, 1284, 1284, 1310, 1310, 1381, 1381, 1390, 1390, 1400, 1400, 1539, 1539, 1576, 1576, 1592, 1592, 1617, 1617, 3119, 3119, 3121, 3121], "q = (1/2, 1/2, 1/2)": [62, 62, 68, 68, 77, 77, 94, 94, 105, 105, 119, 119, 128, 128, 129, 129, 140, 140, 153, 153, 161, 161, 164, 164, 166, 166, 212, 212, 215, 215, 383, 383, 388, 388, 407, 407, 436, 436, 467, 467, 519, 519, 539, 539, 656, 656, 716, 716, 764, 764, 778, 778, 820, 820, 843, 843, 859, 859, 869, 869, 1230, 1230, 1284, 1284, 1309, 1309, 1380, 1380, 1390, 1390, 1399, 1399, 1535, 1535, 1576, 1576, 1590, 1590, 1618, 1618, 3118, 3118, 3121, 3121], "q = (1/2, 0, 0)": [67, 68, 69, 70, 84, 86, 87, 87, 99, 104, 113, 116, 116, 118, 120, 139, 144, 150, 155, 157, 157, 158, 158, 172, 173, 173, 206, 208, 215, 223, 383, 385, 389, 390, 405, 406, 434, 437, 466, 469, 518, 519, 538, 540, 654, 657, 716, 717, 763, 764, 777, 778, 819, 820, 843, 843, 859, 861, 868, 869, 1229, 1231, 1282, 1286, 1310, 1310, 1380, 1381, 1390, 1390, 1399, 1400, 1534, 1544, 1574, 1578, 1592, 1592, 1615, 1619, 3118, 3118, 3121, 3121]}, "dispersion_cm-1": {"(ζ, 0, 0)": {"ζ = 0": [0, 0, 0, 55, 62, 67, 88, 91, 99, 101, 106, 115, 116, 122, 127, 135, 137, 142, 144, 150, 154, 155, 157, 170, 171, 175, 200, 206, 208, 222, 381, 386, 390, 396, 405, 411, 433, 440, 463, 466, 519, 522, 531, 531, 655, 657, 716, 717, 763, 763, 778, 781, 820, 820, 839, 842, 849, 859, 863, 863, 1229, 1231, 1286, 1288, 1313, 1317, 1377, 1378, 1390, 1393, 1400, 1403, 1559, 1579, 1599, 1600, 1606, 1612, 1621, 1633, 3118, 3118, 3120, 3121], "ζ = 1/4*": [33, 46, 63, 68, 72, 79, 87, 93, 103, 105, 108, 112, 114, 119, 128, 129, 144, 145, 153, 155, 156, 157, 159, 163, 170, 173, 206, 207, 211, 223, 382, 386, 389, 390, 405, 409, 435, 439, 465, 466, 518, 520, 534, 536, 654, 657, 716, 717, 763, 763, 778, 779, 820, 820, 842, 842, 853, 860, 865, 867, 1229, 1231, 1285, 1286, 1312, 1313, 1379, 1379, 1390, 1391, 1400, 1401, 1545, 1558, 1588, 1591, 1597, 1607, 1615, 1626, 3118, 3118, 3120, 3121], "ζ = 1/2": [67, 68, 69, 70, 84, 86, 87, 87, 99, 104, 113, 116, 116, 118, 120, 139, 144, 150, 155, 157, 157, 158, 158, 172, 173, 173, 206, 208, 215, 223, 383, 385, 389, 390, 405, 406, 434, 437, 466, 469, 518, 519, 538, 540, 654, 657, 716, 717, 763, 764, 777, 778, 819, 820, 843, 843, 859, 861, 868, 869, 1229, 1231, 1282, 1286, 1310, 1310, 1380, 1381, 1390, 1390, 1399, 1400, 1534, 1544, 1574, 1578, 1592, 1592, 1615, 1619, 3118, 3118, 3121, 3121]}, "(0, ζ, 0)": {"ζ = 0": [0, 0, 0, 55, 62, 67, 89, 91, 99, 101, 105, 111, 115, 122, 127, 133, 137, 142, 146, 153, 154, 155, 157, 158, 175, 192, 203, 206, 208, 211, 381, 386, 390, 396, 405, 411, 438, 440, 462, 464, 519, 522, 531, 531, 655, 657, 716, 717, 763, 764, 778, 781, 820, 820, 840, 842, 849, 850, 863, 863, 1229, 1231, 1287, 1290, 1315, 1316, 1377, 1378, 1390, 1393, 1401, 1403, 1576, 1579, 1591, 1599, 1606, 1612, 1625, 1633, 3118, 3118, 3120, 3121], "ζ = 1/4*": [16, 22, 31, 50, 57, 69, 85, 89, 94, 103, 104, 110, 119, 121, 127, 130, 137, 141, 150, 152, 154, 156, 156, 158, 180, 191, 203, 206, 207, 210, 382, 385, 391, 394, 407, 410, 438, 439, 462, 463, 519, 521, 531, 531, 655, 656, 716, 717, 763, 763, 779, 781, 820, 820, 840, 842, 849, 850, 863, 863, 1229, 1230, 1287, 1289, 1315, 1316, 1377, 1378, 1391, 1393, 1402, 1402, 1577, 1578, 1592, 1597, 1609, 1613, 1625, 1631, 3118, 3118, 3120, 3120], "ζ = 1/2": [32, 32, 42, 42, 65, 65, 77, 77, 100, 100, 109, 109, 121, 121, 127, 127, 139, 139, 152, 152, 155, 155, 157, 157, 187, 187, 205, 205, 208, 208, 384, 384, 392, 392, 409, 409, 439, 439, 463, 463, 520, 520, 531, 531, 656, 656, 716, 716, 763, 763, 780, 780, 820, 820, 841, 841, 849, 849, 863, 863, 1230, 1230, 1288, 1288, 1316, 1316, 1378, 1378, 1392, 1392, 1402, 1402, 1577, 1577, 1595, 1595, 1613, 1613, 1626, 1626, 3118, 3118, 3120, 3120]}, "(0, 0, ζ)": {"ζ = 0": [0, 0, 0, 55, 62, 67, 88, 91, 99, 101, 107, 111, 115, 122, 127, 137, 137, 142, 144, 150, 153, 155, 157, 171, 175, 190, 200, 203, 206, 208, 381, 386, 390, 396, 406, 411, 433, 442, 462, 463, 519, 522, 531, 531, 655, 657, 716, 717, 763, 764, 778, 781, 820, 820, 839, 840, 849, 850, 863, 863, 1229, 1231, 1286, 1289, 1313, 1319, 1377, 1378, 1390, 1393, 1400, 1405, 1559, 1579, 1599, 1606, 1609, 1621, 1633, 1644, 3118, 3118, 3120, 3121], "ζ = 1/4*": [21, 29, 50, 59, 60, 67, 73, 86, 92, 100, 109, 113, 115, 122, 132, 134, 141, 144, 149, 151, 153, 156, 157, 167, 173, 184, 201, 203, 206, 207, 384, 387, 388, 392, 405, 410, 434, 441, 462, 463, 519, 522, 531, 531, 655, 657, 716, 717, 763, 764, 779, 780, 820, 820, 840, 840, 849, 850, 863, 863, 1229, 1230, 1286, 1288, 1315, 1318, 1377, 1378, 1390, 1392, 1402, 1404, 1567, 1582, 1597, 1597, 1615, 1620, 1632, 1640, 3118, 3118, 3120, 3121], "ζ = 1/2": [42, 42, 62, 62, 63, 63, 70, 70, 100, 100, 111, 111, 117, 117, 130, 130, 142, 142, 153, 153, 157, 157, 163, 163, 172, 172, 202, 202, 207, 207, 387, 387, 388, 388, 406, 406, 437, 437, 463, 463, 521, 521, 531, 531, 656, 656, 716, 716, 763, 763, 779, 779, 820, 820, 840, 840, 849, 849, 863, 863, 1229, 1229, 1288, 1288, 1317, 1317, 1378, 1378, 1390, 1390, 1404, 1404, 1582, 1582, 1591, 1591, 1618, 1618, 1634, 1634, 3118, 3118, 3120, 3120]}}, "density_of_states": {"bin_width_cm-1": 200, "percent_of_modes": [31, 10, 12, 10, 10, 0, 13, 8, 4, 0, 0, 0, 0, 0, 0, 5]}, "mean_frequency_cm-1": 761, "mean_frequency_by_element_cm-1": {"K": 126, "H": 1615, "C": 883, "O": 471}, "debye_temperature_of_the_mean_frequency_K": 1461, "widest_gap_cm-1": 1471, "branch_groups": [{"branches": 26, "range_cm-1": [0, 192], "kinetic_energy_percent": {"K": 45, "O": 32, "C": 22}}, {"branches": 4, "range_cm-1": [200, 224], "kinetic_energy_percent": {"O": 52, "C": 38}}, {"branches": 4, "range_cm-1": [381, 396], "kinetic_energy_percent": {"O": 73, "C": 26}}, {"branches": 2, "range_cm-1": [404, 411], "kinetic_energy_percent": {"O": 94}}, {"branches": 2, "range_cm-1": [433, 445], "kinetic_energy_percent": {"O": 73, "C": 25}}, {"branches": 2, "range_cm-1": [462, 469], "kinetic_energy_percent": {"C": 67, "H": 25}}, {"branches": 2, "range_cm-1": [518, 522], "kinetic_energy_percent": {"C": 51, "O": 47}}, {"branches": 2, "range_cm-1": [531, 540], "kinetic_energy_percent": {"C": 81, "O": 19}}, {"branches": 2, "range_cm-1": [654, 657], "kinetic_energy_percent": {"C": 69, "O": 27}}, {"branches": 2, "range_cm-1": [715, 717], "kinetic_energy_percent": {"C": 60, "O": 27, "H": 13}}, {"branches": 2, "range_cm-1": [763, 764], "kinetic_energy_percent": {"O": 49, "C": 49}}, {"branches": 2, "range_cm-1": [777, 781], "kinetic_energy_percent": {"H": 53, "C": 45}}, {"branches": 2, "range_cm-1": [819, 820], "kinetic_energy_percent": {"C": 90}}, {"branches": 6, "range_cm-1": [839, 869], "kinetic_energy_percent": {"C": 49, "H": 44}}, {"branches": 2, "range_cm-1": [1228, 1231], "kinetic_energy_percent": {"H": 69, "C": 30}}, {"branches": 2, "range_cm-1": [1282, 1291], "kinetic_energy_percent": {"C": 88}}, {"branches": 2, "range_cm-1": [1309, 1319], "kinetic_energy_percent": {"H": 64, "C": 30}}, {"branches": 2, "range_cm-1": [1377, 1381], "kinetic_energy_percent": {"C": 95}}, {"branches": 4, "range_cm-1": [1389, 1405], "kinetic_energy_percent": {"C": 68, "O": 29}}, {"branches": 8, "range_cm-1": [1534, 1647], "kinetic_energy_percent": {"C": 76, "O": 20}}, {"branches": 4, "range_cm-1": [3118, 3121], "kinetic_energy_percent": {"H": 92}}], "zero_point_energy_meV_per_atom": 141.6, "vibrational_free_energy_meV_per_atom": {"50 K": 141, "100 K": 139, "200 K": 130, "298 K": 116, "600 K": 46, "1000 K": -91}, "vibrational_entropy_J_per_K_mol_atoms": {"50 K": 1.9, "100 K": 5.5, "200 K": 11.6, "298 K": 16.4, "600 K": 27.6, "1000 K": 37.9}, "isochoric_heat_capacity_J_per_K_mol_atoms": {"50 K": 3.5, "100 K": 7.0, "200 K": 10.7, "298 K": 13.4, "600 K": 18.6, "1000 K": 21.6}, "isochoric_specific_heat_at_298_K_J_per_g_K": 0.866, "mean_on_site_force_constant_N_per_m": {"K": 41, "H": 219, "C": 777, "O": 394}, "rms_displacement_along_one_axis_at_298_K_Å": {"K": 0.155, "H": 0.202, "C": 0.139, "O": 0.162}, "rms_displacement_along_one_axis_at_0_K_Å": {"K": 0.064, "H": 0.137, "C": 0.064, "O": 0.073}, "rms_displacement_by_axis_at_298_K_Å": {"K": {"a": 0.162, "b": 0.149, "c": 0.155}, "H": {"a": 0.241, "b": 0.193, "c": 0.166}, "C": {"a": 0.161, "b": 0.132, "c": 0.123}, "O": {"a": 0.195, "b": 0.155, "c": 0.135}}}, "ground_state": {"method": "r²SCAN", "program": "dft", "energy_above_hull_meV_per_atom": 223, "magnetic_order": "none"}, "notes_on_the_results": {"notes": ["The optical frequencies at Γ are without the shift of the longitudinal modes, which takes none above the highest.", "The zone's boundary is listed only where a wave doubles the cell. The softest mode there has 38% of its kinetic energy on K, 34% on O and 27% on C, and moves the atoms mostly along a. O moves furthest."]}, "run_times": {"this_property": ["r²SCAN single point, 190 runs: from 8 s (28 atoms, 64 k-points) to 34 s (56 atoms, 32 k-points) on 16 vCPUs (AMD EPYC), summing to 67 min.", "r²SCAN DFPT permittivity and Born charges with their ground state (28 atoms, 48 k-points, further k-points of its own for the field's response): 21 s on 16 vCPUs (AMD EPYC).", "phonopy, phonon spectrum and thermal properties from given force constants (28 atoms): 7 s on 4 vCPUs (AMD EPYC).", "phonopy, phonon density of states from given force constants (28 atoms): 3 s on 4 vCPUs (AMD EPYC).", "phonopy, phonon dispersion from given force constants (28 atoms): 2 s on 4 vCPUs (AMD EPYC).", "Together these used 18 vCPU-hours."]}}